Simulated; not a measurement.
{"formula": "RaLuAgS3", "space_group": "C2/m", "property": "spin–orbit splittings at the band edges", "method": {"name": "r²SCAN with spin–orbit coupling", "program": "dft", "known_error": "In our tests on 11 semiconductors with no atom heavier than tellurium, r²SCAN's split-off energies were typically 5% under the measured ones (in Carrier and Wei, arXiv:cond-mat/0403409), while its gaps are usually too narrow, and its spin splittings have had only one test against measurement (Sakano et al., arXiv:1205.3005)."}, "notes": ["The bands, and so the gap, were made self-consistent with spin–orbit coupling, with no atom moved.", "The crystal has an inversion, which with time reversal keeps every level twofold, so no band's spins are split.", "Coordinates of k are in the reciprocal axes of the conventional cell.", "The remaining notes are on the crystal's structure and ground state.", "Nearly all the compounds of Ra from which the hull is built are copies of like elements' compounds, so a missing competing phase is likelier than usual.", "r²SCAN puts Cu's and Ag's filled d levels too high, so such a compound's gap is typically 0.6 to 1.1 eV too narrow, and can close."], "structure": {"cell": {"a": 17.516, "b": 4.043, "c": 8.668, "beta": 102.3}, "sites": [["Ag", "4i", 0.0166, 0, 0.7096], ["Ra", "4i", 0.3623, 0, 0.9299], ["Lu", "4i", 0.3369, 0, 0.424], ["S", "2a", 0, 0, 0], ["S", "2d", 0, 0.5, 0.5], ["S", "4i", 0.1734, 0, 0.7877], ["S", "4i", 0.1765, 0, 0.3752]], "relaxed_in": "r²SCAN", "starting_structure": "a guess, made by putting other elements into another crystal's structure, with its cell estimated from like compounds, by learned potentials and a fit to DFT's volumes"}, "values": {"r²SCAN_gap_without_the_coupling_eV": 1.41, "r²SCAN_gap_with_the_coupling_eV": 1.4, "valence_top_at": "Γ", "conduction_bottom_at": "zone-boundary point k = (1, 0, 0)", "valence_spin_splitting_meV": 0, "valence_spin_splitting_coefficient_α_eV_Å": 0, "conduction_spin_splitting_meV": 0, "conduction_spin_splitting_coefficient_α_eV_Å": 0}, "ground_state": {"method": "r²SCAN", "program": "dft", "energy_above_hull_meV_per_atom": 25, "magnetic_order": "none"}, "notes_on_the_results": {"notes": ["Without the coupling, neither edge is a threefold level that lies clear of the other bands, so no split-off energy is given."]}, "run_times": {"this_property": ["r²SCAN+SOC single point with band energies (12 atoms, 36 k-points, with a search for the band edges over many further k-points): 4.2 min on 16 vCPUs (Intel Xeon)."]}}